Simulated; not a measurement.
{"formula": "Rb2Mo(O2)4", "space_group": "P2_1/c", "property": "refractive index and optical absorption", "method": {"name": "r²SCAN by independent particles, moved to HSE06's gap, without excitons, local fields, phonons or spin–orbit coupling", "program": "dft", "known_error": "In our tests on 54 crystals with direct gaps over 1.2 eV, it missed the refractive index measured below the gap by 3% on average, while Abbe numbers were about a quarter too high, and absorption near the edge was often only half the measured."}, "notes": ["The onsets share the error of HSE06's gap. In our tests on 25 oxides of early transition metals to which it gave 2 to 4 eV, HSE06 missed the measured gap, mostly an edge of absorption, by 0.4 eV on average, and was usually too wide.", "Coordinates of k are in the reciprocal axes of the conventional cell.", "The remaining notes are on the crystal's structure and ground state.", "The gap in r²SCAN is typically 20 to 30% too narrow, by our tests."], "values": {"refractive_index_at_long_wavelengths": 1.77, "electronic_permittivity": 3.14, "refractive_index_at_589_nm": 1.81, "refractive_index_at_589_nm_by_polarisation": {"at 5° from c": 1.81, "along b": 1.81, "nearly perpendicular to the bc plane": 1.83}, "birefringence_at_long_wavelengths": 0.021, "birefringence_at_589_nm": 0.02, "abbe_number": 22, "onset_of_direct_absorption_at_1_per_μm_eV": 3.35, "onset_above_band_gap_eV": 0.08, "onset_of_direct_absorption_at_10_per_μm_eV": 3.52, "direct_absorption_at_589_nm_per_μm": 0, "efficiency_of_an_ideal_solar_cell_0.5_μm_thick_by_direct_absorption_percent": 1.8}, "structure": {"cell": {"a": 6.925, "b": 8.621, "c": 13.274, "beta": 116.52}, "sites": [["Rb", "4e", 0.0102, 0.0237, 0.2684], ["Rb", "4e", 0.3439, 0.1908, 0.0899], ["Mo", "4e", 0.3183, 0.7223, 0.0858], ["O", "4e", 0.0769, 0.697, 0.6098], ["O", "4e", 0.1456, 0.7375, 0.9213], ["O", "4e", 0.2078, 0.5114, 0.0827], ["O", "4e", 0.2772, 0.6236, 0.4688], ["O", "4e", 0.2818, 0.6211, 0.6831], ["O", "4e", 0.3617, 0.5588, 0.1959], ["O", "4e", 0.3694, 0.2323, 0.8404], ["O", "4e", 0.427, 0.1449, 0.4251]], "relaxed_in": "r²SCAN", "starting_structure": "a calculated one from the Materials Cloud three-dimensional crystals database, as copied in the data set Massive Atomic Diversity"}, "ground_state": {"method": "r²SCAN", "program": "dft", "energy_above_hull_meV_per_atom": 277, "magnetic_order": "none"}, "notes_on_the_results": {"notes": ["Every transition is moved up by 1.32 eV, which makes the least direct gap 3.32 eV, as in HSE06. The band gap in HSE06 is 3.26 eV, and without phonons nothing is absorbed between the two.", "The transition across r²SCAN's least direct gap, at a point near k = (0.29, 0.02, −0.14), is forbidden or nearly so: its Kane energy 2|p|²/m is under 0.01 eV. No transition at that point up to 3.0 eV higher has a mean Kane energy of 1 eV.", "Some polarisation reaches 1 per μm at 3.32 eV, and at 3.43 eV all of them do, a spread of 0.11 eV. The first polarisation lies at 24° from c and the last at 37° from a, 76° apart.", "Up to 10 eV, the mean ε₂, smoothed by 0.1 eV, has 5 peaks, of which the lowest in energy and the most prominent are 1.5 at 3.7 eV, 2.5 at 5.9 eV, 5.9 at 7.8 eV and 4.5 at 8.6 eV."]}, "run_times": {"this_property": ["HSE06 single point with band energies (44 atoms, 18 k-points, bands at 7 k-points): 1.9 min on 32 vCPUs (Intel Xeon).", "r²SCAN single point with independent-particle optics (44 atoms, 30 k-points, 325 bands, k·p interpolation between the k-points): 1.8 min on 16 vCPUs (Intel Xeon).", "r²SCAN single point with independent-particle optics (44 atoms, 30 k-points, 1 k-point for the optics, 85 empty bands): 20 s on 16 vCPUs (AMD EPYC).", "Together these used 96 vCPU-minutes."]}}